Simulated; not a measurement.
{"formula": "Sc6Zn2CO", "space_group": "Fm-3m", "property": "electric field gradients and quadrupole couplings", "method": {"name": "r²SCAN", "program": "dft", "known_error": "In our tests on 74 crystals, 83 quadrupole couplings of various elements lay typically 10% from the measured ones, and within 25% four times in five, though small ones can be far off."}, "notes": ["The gradients are for atoms at rest. Vzz is the tensor's principal value of largest size. A coupling is the size of eQVzz/h, for the isotope's tabulated quadrupole moment Q (Stone, IAEA, INDC(NDS)-0833, 2021)."], "values": {"sites": {"Sc": {"Vzz_1e21_V_per_m2": -5.53, "asymmetry": 0.0, "Vzz_axis": "along ⟨100⟩ (along its bonds to C and O)", "isotope": "45Sc", "quadrupole_coupling_size_MHz": 29.4, "highest_NQR_line_MHz": 6.31}, "Zn": {"Vzz_1e21_V_per_m2": 0.0}, "C": {"Vzz_1e21_V_per_m2": 0.0}, "O": {"Vzz_1e21_V_per_m2": 0.0}}}, "structure": {"cell": {"a": 8.839}, "sites": [["Sc", "24e", 0.2488, 0, 0], ["Zn", "8c", 0.25, 0.25, 0.25], ["C", "4a", 0, 0, 0], ["O", "4b", 0.5, 0.5, 0.5]], "relaxed_in": "r²SCAN", "starting_structure": "a calculated one from the Alexandria database"}, "ground_state": {"method": "r²SCAN", "program": "dft", "energy_above_hull_meV_per_atom": 0, "magnetic_order": "none"}, "notes_on_the_results": {"notes": ["Among the atoms of Sc, Vzz lies along 3 different directions."]}, "run_times": {"this_property": ["r²SCAN single point with electric field gradients, 2 runs (10 atoms): 12 s (10×10×10 k-mesh) and 18 s (13×13×13 k-mesh) on 4 vCPUs (AMD EPYC)."]}}